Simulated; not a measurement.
{"formula": "Sb2O3", "space_group": "Pccn", "property": "point defect", "of": {"defect": "Al on Sb's site"}, "method": {"name": "DD-RSH-CAM supercell at one k-point, with the atoms held where r²SCAN left them after a search in PBEsol, and corrected for its size", "program": "VASP 6.6.1, with our DFT code for the band gap and the permittivities, and pydefect 0.10.1 for the correction", "known_error": "This sort of defect wasn't checked systematically, but donors' levels deeper than 0.1 eV were 0.4 eV from measured ones on average, and anion vacancies' 0.2 eV."}, "notes": ["VASP then ran DD-RSH-CAM on four of the defect's structures and on the perfect cell, with the atoms held. Those are the states that were stable in r²SCAN or might become so, and the hybrid hasn't tested any other charge. The valence-band top is the perfect cell's highest level, moved by r²SCAN's step from its k-point to the true top, and the gap of 3.9 eV is DD-RSH-CAM's by our DFT code. These values leave out spin–orbit coupling, which hardly changes the ground state's gap. DD-RSH-CAM's share of exact exchange falls from 100% at short range to 21% at long range, which is the inverse of the crystal's electronic permittivity, and is half way between at 0.4 Å.", "Only the nearest neighbours are listed, so longer bonds may be left out.", "In our tests on nine oxides of Zn, Cd or main-group metals, DD-RSH-CAM's gap was always wider than the measured one, by 0.7 eV on average. So this gap may be too wide, and levels may lie nearer one edge or both than is given.", "The remaining notes are on the crystal's structure and ground state.", "The gap in r²SCAN is typically 20 to 30% too narrow, by our tests."], "caution": "Some of these results are doubtful; see the notes after them.", "values": {"host_band_gap_eV": 3.85, "stable_charges": [0, -2], "further_charges_may_be_stable": true, "transition_levels": [{"charges": "0/-2", "above_valence_band_eV": 3.23, "below_conduction_band_eV": 0.62}]}, "structure": {"cell": {"a": 5.029, "b": 12.519, "c": 5.438}, "sites": [["Sb", "8e", 0.0465, 0.1274, 0.1786], ["O", "4c", 0.25, 0.25, 0.5247], ["O", "8e", 0.152, 0.0592, 0.8567]], "relaxed_in": "r²SCAN", "starting_structure": "a measured one from the Crystallography Open Database"}, "ground_state": {"method": "r²SCAN", "program": "our DFT code", "energy_above_hull_meV_per_atom": 0, "magnetic_order": "none"}, "notes_on_the_results": {"notes": ["Charges from 0 to −2 were calculated, in a supercell of 80 atoms whose images lie 10.9 Å apart. There, at one mean-value k-point, away from Γ, VASP relaxed eight defect structures with PBEsol, and then, with r²SCAN, the best at each charge that the defect held. A relaxation stops, often at its first step in the second functional, once it is predicted to gain under 4 meV more in the first or 8 meV in the second, and that gain is counted. One that runs out of steps may have up to 50 meV left. The size correction (after Kumagai and Oba) uses a static permittivity taken as 13 to over 200 by axis. In our DFT code's perturbation theory with r²SCAN a polar vibration is too near zero in frequency to fix the permittivity, and that vibration is taken as real and very soft.", "As the Fermi level rises through the gap, the defect's charge goes from 0 to −2. (0/−2) lies 3.23 eV above the valence-band top and 0.62 eV below the conduction-band bottom. It takes more than one electron at once (negative U), and there the charge −1 lies 0.54 eV higher. No positive state was found to be stable in the gap.", "Counting from the valence-band top, the study from r²SCAN's energies, in HSE06's gap of 3.2 eV, has (0/−2) at 2.68 eV. That puts (0/−2) 0.52 eV below HSE06's conduction-band bottom.", "At a charge of −2, it has 4 O at 1.79 to 2.05 Å, where Sb had 3 O at 1.99 to 2.03 Å, and lies 0.3 Å off the site, and one Sb atom has moved 1.1 Å towards the defect's site. At a charge of 0, it has 4 O at 1.76 to 1.89 Å, where Sb had 3 O at 1.99 to 2.03 Å, and lies 0.7 Å off the site, and one O atom has moved 1.1 Å towards the defect's site.", "At a charge of −2, DD-RSH-CAM leaves a force of 1.5 eV/Å, net of any in the perfect cell, on an atom, so that state might gain up to some tenths of an eV by relaxing.", "No run was made at a positive charge, since the search stops where PBEsol shows no level of the defect's own for more holes, so such a state isn't ruled out.", "Another form of this crystal is 2 meV per atom lower, so this one may be unstable to a distortion that this supercell can't hold.", "The remaining notes are on the crystal's structure and ground state.", "The crystal's relaxation moved far from the starting structure."]}, "run_times": {"this_property": ["Our DFT code, r²SCAN DFPT permittivity and Born charges with their ground state (20 atoms, 48 k-points, further k-points of its own for the field's response): 30 s on 16 vCPUs (AMD EPYC).", "Our DFT code, RPA@r²SCAN dielectric matrix at one q-point with its ground state (20 atoms, 4 k-points, 1,428 empty bands, 150 eV screening cutoff): 57 s on 16 vCPUs (AMD EPYC).", "Our DFT code, DD-RSH-CAM single point (20 atoms, 36 k-points): 2.2 min on 16 vCPUs (AMD EPYC).", "Our DFT code, r²SCAN single point, 2 runs (20 atoms): 8 s (36 k-points) and 15 s (120 k-points) on 4 vCPUs (AMD EPYC).", "Our DFT code, HSE06 single point (20 atoms, 36 k-points): 53 s on 16 vCPUs (AMD EPYC).", "Our DFT code, r²SCAN single point with band energies (20 atoms, 64 k-points, bands at 4 k-points): 12 s on 4 vCPUs (AMD EPYC).", "Our DFT code, r²SCAN DFPT Γ-point phonons, permittivity and Born charges with their ground state (20 atoms, 48 k-points, further k-points of its own for the field's response): 69 s on 16 vCPUs (AMD EPYC).", "Our DFT code, r²SCAN DFPT Γ-point phonons with their ground state (20 atoms, 160 k-points): 1.7 min on 16 vCPUs (AMD EPYC).", "pydefect, finite-size charge corrections, 18 runs: 3 to 17 s each on 4 vCPUs, summing to 2.1 min.", "Its runs, timed or not, include those on the perfect crystal, and the semilocal search for the defect's structures."]}}